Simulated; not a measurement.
{"step": "IrCp(CO)2* → IrCp(CO)* + CO*", "covered_by": "CO*, 14 in the cell, or 7.7 a nm²", "abbreviations": {"Cp": "cyclopentadienyl, C5H5"}, "face": "Ir(211)", "about": "Part of a network of reactions for the thermal atomic layer deposition of Ir on itself. The slab was cut from the crystal at rev-vdW-DF2's lattice (a = 3.859 Å), and is 8.5 Å thick, with its lowest 50% of atoms held. It has (111) terraces three atoms wide, between (100) steps. In rev-vdW-DF2's tests of this slab with Cl, CO and an adatom, a finer k-mesh than the energies' moved an energy of adsorption by up to 0.008 eV (0.4%), a wider cell (where the site was the same) by 0.009 eV (0.5%), and more held layers by 0.02 eV (1.2%), where the percentages are of those energies' mean size.", "method": "Plane-wave PAW DFT in our DFT code. rev-vdW-DF2 made the structures and vibrations, from starts that learned potentials proposed, and r²SCAN+rVV10, optB88-vdW and RPBE are single points on those structures. optB88-vdW is close kin to rev-vdW-DF2, so their agreement shows little. RPBE has no dispersion, so it binds large fragments too weakly, to the slab and to each other. A star marks what is adsorbed. Energies are electronic, with no zero-point energy unless they say so. PET-MAD ran with D3 dispersion. The slab is Ir120, with its lowest 60 atoms held, in a cell of 1.82 nm² by 25 Å, with a dipole correction. Its k-mesh is 2×2 shifted for structures and 2×2 shifted for energies, which are extrapolated from a Gaussian smearing of 0.2 eV. Each energy had a search for lower electronic states. rev-vdW-DF2's also tested for a magnet, and the other methods have spin only where it found one. In a bond or a structure the slab's atoms are marked (s) and the layer's (l), and z is from the slab's highest atom under the layer alone. Atoms count as bonded within 1.22 times the sum of their covalent radii plus 0.1 Å, and hollows of different stacking aren't told apart. Wavenumbers are with the slab held still, so by the reduced mass the stretch of a bond to one of its atoms is too low, by up to about half where that atom is much the lighter. The layer is held still too, so the stretch of a heavy atom's bond to one of its light atoms can be several times too low. The layer's copies are spectators, and whatever the equation names is added to them. Every structure has that same count, which stay whole on the slab but are arranged anew, and its energy is taken against the layer alone, as its own search arranged it, which needn't be the lowest way. What is added can squeeze the spectators into the rest of a small cell, which can cost more than on a wide face at this coverage. Only a metal atom that is added, bare or in a complex, may bond to spectators, and not if one of its ligands is their like. Any other bond to one counts as another species, and so as another step. Whether such a layer would form, or last at a process's temperature, isn't tested here. Each reactant and product is at its lowest found, in a cell of its own with the whole layer. But IrCp(CO)2* was sought by landing the free molecule, so a lower form may lie behind a barrier. A path may pass through such a form, and the values still count from the given one.", "the_layer_alone_in_rev-vdW-DF2": {"copies_by_their_bonds": {"C to 1 Ir": 14}}, "search": "The learned potential PET-MAD began 18 scans and 40 guesses with the bonds half made, tried tops in 64 further arrangements of the spectators, and refined the lowest. DFT tried 3 of its lowest paths, and a lower one may exist. Moves between sites, of the spectators too, are taken to be faster than the step.", "known_errors": ["Against 15 barriers of small molecules on Ru, Rh, Ir and NiAl, derived from measurements (three are those of functionals that match molecular beams, one of them RPBE), the mean absolute error was 0.41 eV (46% of the mean size) in rev-vdW-DF2, 0.50 (55%) in r²SCAN+rVV10, 0.35 (39%) in optB88-vdW and 0.16 (18%) in RPBE. On average rev-vdW-DF2 put the 7 from the gas 0.56 eV (77%) too low, the 5 splittings on the surface 0.29 eV (31%) too low and the 3 recombinations 0.28 eV (22%) too high. In rev-vdW-DF2, 29 differences between them of over 0.2 eV (0.87 on average) were 58% off, and 86% had the right sign. So rev-vdW-DF2 missed our pass mark (0.2 eV and 25%, with differences under 50% off and 85% right in sign). RPBE met it. Trends between faces are barely tested. No measured case had a halogen, a precursor or a large ligand, or was on Mo or a silicide.", "In all 26 whole reactions that were checked against tabulated enthalpies (of metal halides, carbonyls and RuO₄), all four methods put the way from the gaseous precursor to the film too far uphill, by a mean 1.6 to 1.9 eV a molecule (47% to 57% of the mean size). Their spread doesn't show this error, and how it's shared among the steps is unknown.", "That check is of clean faces. Among spectators only two values were checked, water's binding among O on Ru and CO's barrier to burning among O on Rh (with 0.44 of a layer, against the measured 0.5), and the mean absolute error was 0.18 eV (20% of the mean size) in rev-vdW-DF2, 0.33 (37%) in r²SCAN+rVV10, 0.18 (21%) in optB88-vdW and 0.27 (30%) in RPBE. These are too few for a pass.", "A lower arrangement may exist. A fragment that is no step's reactant has seldom had such a start.", "Of 161 random states and tops on covered faces, a search twice as long from another seed found one lower by over 0.1 eV for 29 (18%), by 1.12 eV at most, and only a higher one for 25. It found one for 1 of the 2 that had none.", "In 14 random cases with no spin in the narrower cells, VASP's r²SCAN+rVV10 gave the saddles' heights over their two ends within 0.008 eV of this program's on average (1.0% of their mean size), and 0.04 eV at worst."], "outcome": "The top is a saddle that was converged on DFT's forces, with a negative curvature along its mode. DFT relaxations from its two sides gave the structures before and after it. Those could stop at 0.05 eV/Å, so either may be a shelf and no true minimum.", "top_above_the_reactants_eV": {"covered": {"rev-vdW-DF2": 0.08, "r²SCAN+rVV10": 0.06, "optB88-vdW": 0.07, "RPBE": 0.08, "range": "0.02 eV, of values near zero (0.02 eV without RPBE)"}, "clean": {"rev-vdW-DF2": 0.07, "r²SCAN+rVV10": 0.06, "optB88-vdW": 0.05, "RPBE": 0.02}}, "top_above_the_free_molecule_eV": {"covered": {"rev-vdW-DF2": -2.85, "r²SCAN+rVV10": -3.55, "optB88-vdW": -2.75, "RPBE": 0.8, "range": "4.35 eV, 175% of their mean size (0.80 eV without RPBE)", "signs": "differ, but only by RPBE's"}, "clean": {"rev-vdW-DF2": -4.83, "r²SCAN+rVV10": -5.45, "optB88-vdW": -4.67, "RPBE": -2.61}}, "rise_of_the_top_from_the_clean_face_eV": {"rev-vdW-DF2": 1.98, "r²SCAN+rVV10": 1.9, "optB88-vdW": 1.92, "RPBE": 3.41, "range": "1.51 eV, 66% of their mean size (0.08 eV without RPBE)", "signs": "agree"}, "entrance": "PET-MAD pressed the molecule through the layer onto the slab and lifted it off in several ways, and DFT relaxed only the highest point of the lowest one or two, with the height of its centre held and springs that keep its bonds from stretching far, which can raise it. A point whose layer then moved by over 0.8 Å is passed over, so the easiest way in may be lower. It lay 5.9 Å from the slab, and at -0.30 eV against the free molecule in rev-vdW-DF2. So no clear barrier over the gas was seen, but the potential may hide one further in.", "rates": {"about": "By transition-state theory, at kT/h over the highest in free energy of the top and the two sides, with no tunnelling, diffusion or count of equivalent paths. Where two fragments meet, a constant is per site, and is to be multiplied by both coverages. The adsorbate's atoms vibrate harmonically on a rigid slab, with imaginary modes and those under 50 cm⁻¹ raised to that, which understates the entropy of what is loosely bound. They leave out the layer's own vibrations and the entropy of its arrangements. The products apart have no energy here, so no rise to them is counted.", "°C": [200, 300, 400], "forward": {"rev-vdW-DF2_zero_point_change_to_the_top_eV": -0.02, "rev-vdW-DF2_prefactor_over_the_top_at_300_°C_per_s": "4.6e+12", "log10_rate_constant_per_s": {"rev-vdW-DF2": [12.0, 12.1, 12.2], "r²SCAN+rVV10": [12.2, 12.3, 12.4], "optB88-vdW": [12.1, 12.2, 12.3], "RPBE": [12.0, 12.1, 12.2], "range": [0.2, 0.2, 0.2], "range_without_RPBE": [0.2, 0.2, 0.2]}}, "from_the_gas": {"about": "Of an ideal gas that is trapped at every collision, and then either leaves or takes this step, on 15 sites a nm². It assumes a free way to where the path begins, which may be a ready hole in the layer, so the real chance may be orders of magnitude lower.", "collisions_per_site_and_s_at_10_Pa": [4600.0, 4100.0, 3800.0], "log10_chance_per_collision_if_the_way_in_is_free": {"rev-vdW-DF2": [0.0, 0.0, 0.0], "r²SCAN+rVV10": [0.0, 0.0, 0.0], "optB88-vdW": [0.0, 0.0, 0.0], "RPBE": [-15.6, -14.0, -12.9], "range": [15.6, 14.0, 12.9], "range_without_RPBE": [0.0, 0.0, 0.0]}}}, "in_rev-vdW-DF2": {"apart": {"IrCp(CO)2*": "Ir to 5 Ir; C to 1 Ir (×5)"}, "along_the_path": {"before": {"eV_against_the_top_on_the_structures_mesh": -0.08, "parting_Ir1–C14_Å": 2.06, "bonded": "Ir to 5 Ir; C to 1 Ir (×5)"}, "top": {"eV_against_the_top_on_the_structures_mesh": 0.0, "parting_Ir1–C14_Å": 2.42, "bonded": "Ir to 5 Ir; C to 1 Ir (×5)"}, "after": {"eV_against_the_top_on_the_structures_mesh": -0.05, "parting_Ir1–C14_Å": 2.91, "bonded": "Ir to 5 Ir; C to 1 Ir (×5)"}}, "at_the_top": {"bonds_to_the_slab_Å": {"Ir1–Ir(s)": [2.6, 2.68, 2.79, 2.86, 2.88], "C2–Ir(s)": [2.19], "C4–Ir(s)": [2.17], "C6–Ir(s)": [2.21], "C8–Ir(s)": [2.21], "C14–Ir(s)": [1.91]}, "own_bonds_Å": {"C2–C4": 1.45, "C4–C6": 1.47, "C6–C8": 1.44, "Ir1–C10": 2.31, "C2–C10": 1.51, "C8–C10": 1.51, "Ir1–C12": 1.85, "C12–O13": 1.16, "Ir1–C14": 2.42, "C14–O15": 1.17}, "bader_charge_e": -0.1, "bader_charges_e": {"Ir1": 0.3, "C2": -0.09, "C4": -0.09, "C6": -0.09, "C8": -0.09, "C10": -0.1, "C12": 0.95, "O13": -1.09, "C14": 0.85, "O15": -1.07}, "work_function_eV": {"the_layer_alone": 6.36, "with_it": 6.03}, "wavenumbers_cm-1": "137i 60 77 88 95 131 136 169 193 223 256 301 386 398 419 423 440 489 513 565 584 739 741 814 828 845 914 926 944 991 999 1063 1069 1197 1239 1292 1324 1353 1876 1976 2892 3096 3102 3107 3115", "to_the_nearest_spectators_Å": ["H7–O(l) 2.57", "H5–O(l) 2.59", "C14–C(l) 2.92"], "structure_Å": "Ir1 0.00 0.00 0.80; C2 3.16 -0.82 1.82; H3 3.00 -1.85 2.14; C4 4.41 -0.13 2.02; H5 5.30 -0.55 2.49; C6 4.13 1.32 2.05; H7 4.81 2.03 2.52; C8 2.71 1.50 1.90; H9 2.19 2.38 2.27; C10 2.02 0.15 1.92; H11 1.54 -0.01 2.90; C12 -0.32 1.33 2.04; O13 -0.44 2.20 2.80; C14 -1.23 -1.82 1.81; O15 -0.97 -1.99 2.93; Ir(s) -0.49 1.13 -1.57; Ir(s) 0.09 -1.55 -1.51; Ir(s) 1.94 0.23 -0.91; Ir(s) -2.68 0.66 0.05; Ir(s) -1.95 -1.99 0.05; Ir(s) 4.28 -0.70 -0.06; Ir(s) 3.73 1.95 -0.02; O(l) 7.25 1.37 2.08; O(l) 7.73 -1.36 2.05; C(l) -1.64 -4.71 1.84"}}, "notes": ["In RPBE the reactant lies above the free molecule at this structure, so barriers and rates from that state mean little there."], "doubts": ["Some of these results are doubtful; see the notes after them."], "notes_on_the_results": {"doubts": ["IrCp(CO)2* has a ring that lies on the surface, and holds its Ir by only one carbon, so it's well on the way to splitting.", "In rev-vdW-DF2 1 of 5 starts of IrCp(CO)2* didn't stay as they were. The lowest of those became IrCp(CO)* + CO*, 0.28 eV below the given state, which may be short-lived.", "IrCp(CO)2* on the clean face has a ring that lies on the slab, and holds its Ir by only one carbon, so it's well on the way to splitting.", "IrCp(CO)2* on the clean face has a pose 0.35 eV lower in rev-vdW-DF2 that counts as broken, though its Ir–C distance is only 2.79 Å, so its energy depends on where a bond is taken to end.", "In rev-vdW-DF2 3 of 5 starts of IrCp(CO)2* on the clean face didn't stay as they were. The lowest of those became Ir(CO)2* + (Cp)*, 0.52 eV below the given state, which may be short-lived.", "On PET-MAD 21 of 112 starts of IrCp(CO)2* on the clean face broke up, so it may split as it lands. Its state is only the lowest that stayed whole."]}, "run_times": ["a search for a fragment's layers with the learned potential PET-MAD (196 atoms): 5,091 s on 16 vCPUs (AMD EPYC).", "anneals by molecular dynamics, and relaxations with a learned potential, and not DFT (148 atoms): 40 s on one shared H100.", "relaxations with a learned potential, and not DFT (148 atoms): 1 s on one shared H100.", "rev-vdW-DF2 relaxation of a slab in our DFT code, 4 runs (148 atoms): 504 to 1,521 s each on 16 vCPUs (AMD EPYC, Intel Xeon).", "rev-vdW-DF2 single point on a slab in our DFT code, with a search for lower electronic states, 3 runs (148 to 163 atoms): 111 to 466 s each on 16 vCPUs (AMD EPYC, Intel Xeon).", "a search for a fragment's poses with the learned potential PET-MAD (135 atoms): 1,987 s on 16 vCPUs (AMD EPYC).", "a search for a step's saddles with the learned potential PET-MAD, 2 runs (135 to 163 atoms): 1,648 to 2,579 s each on 16 vCPUs (AMD EPYC, Intel Xeon).", "a search for a fragment's poses among spectators with the learned potential PET-MAD (163 atoms): 1,885 s on 16 vCPUs (Intel Xeon).", "rev-vdW-DF2 search for a saddle and its ends in our DFT code, with the learned potential PET-MAD choosing the steps (163 atoms): 4,615 s on 16 vCPUs (Intel Xeon).", "r²SCAN+rVV10 single point on a slab in our DFT code, with a search for lower electronic states, 2 runs (148 to 163 atoms): 288 to 434 s each on 16 vCPUs (AMD EPYC, Intel Xeon).", "optB88-vdW single point on a slab in our DFT code, with a search for lower electronic states, 2 runs (148 to 163 atoms): 99 to 166 s each on 16 vCPUs (AMD EPYC, Intel Xeon).", "RPBE single point on a slab in our DFT code, with a search for lower electronic states, 2 runs (148 to 163 atoms): 128 to 148 s each on 16 vCPUs (Intel Xeon).", "rev-vdW-DF2 force constants of an adsorbate by finite differences in our DFT code, 3 runs (163 atoms): 1,728 to 3,649 s each on 16 vCPUs (AMD EPYC, Intel Xeon)."]}